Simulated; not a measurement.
{"formula": "Bi2Te2O5(TeO3)2", "space_group": "P2_1/c", "property": "point defect", "of": {"defect": "Sb on Te's site", "site": ["Te", "4e", 0.1827, 0.6431, 0.0722]}, "method": {"name": "DD-RSH-CAM supercell at one k-point, with the atoms held where r²SCAN left them after a search in PBEsol, and corrected for its size", "program": "Our DFT code for the hybrid's energies, with VASP 6.6.1 for the search and the defect's orbitals, our DFT code for the band gap and the permittivities, and pydefect 0.10.1 for the correction", "known_error": "Seventeen donors' levels were 0.19 eV from measured ones on average, but the six deeper than 0.1 eV were 0.4 off and the worst 1.7. Those checks against measurement, and any on this hybrid's levels in the notes, took its energies from VASP, and weren't repeated with our DFT code's, which are used here."}, "notes": ["Only the nearest neighbours are listed, so longer bonds may be left out.", "In our tests on nine oxides of Zn, Cd or main-group metals, DD-RSH-CAM's gap was always wider than the measured one, by 0.7 eV on average. So this gap may be too wide, and levels may lie nearer one edge or both than is given.", "The remaining notes are on the crystal's structure and ground state.", "Without spin–orbit coupling, the gap in r²SCAN of a compound of Pb, Bi or Po can be far wider than the real one, as it is in PbTe and Bi₂Te₃.", "With spin–orbit coupling a gap in r²SCAN is usually too narrow, so it needn't be nearer the real one than the gap without."], "caution": "Some of these results are doubtful; see the notes after them.", "structure": {"cell": {"a": 7.019, "b": 8.015, "c": 19.64, "beta": 105.76}, "sites": [["Bi", "4e", 0.143, 0.1183, 0.0778], ["Bi", "4e", 0.347, 0.6106, 0.915], ["Te", "4e", 0.0351, 0.1643, 0.2542], ["Te", "4e", 0.1827, 0.6431, 0.0722], ["Te", "4e", 0.3395, 0.1197, 0.926], ["Te", "4e", 0.4874, 0.0846, 0.7424], ["O", "4e", 0.0571, 0.6762, 0.9702], ["O", "4e", 0.0637, 0.6466, 0.3444], ["O", "4e", 0.0991, 0.0717, 0.958], ["O", "4e", 0.2062, 0.5226, 0.7666], ["O", "4e", 0.2077, 0.154, 0.7493], ["O", "4e", 0.2439, 0.169, 0.3925], ["O", "4e", 0.321, 0.6544, 0.5836], ["O", "4e", 0.3673, 0.519, 0.0373], ["O", "4e", 0.3856, 0.6033, 0.1885], ["O", "4e", 0.4616, 0.1724, 0.0218], ["O", "4e", 0.4765, 0.224, 0.6649]], "relaxed_in": "r²SCAN", "starting_structure": "a measured one from the Crystallography Open Database"}, "values": {"host_band_gap_eV": 4.83, "stable_charges": [1, -1], "transition_levels": [{"charges": "+1/-1", "above_valence_band_eV": 2.3, "below_conduction_band_eV": 2.53}]}, "ground_state": {"method": "r²SCAN", "program": "our DFT code", "energy_above_hull_meV_per_atom": 0, "magnetic_order": "none"}, "notes_on_the_results": {"notes": ["Charges from +1 to −1 were calculated, in a supercell of 136 atoms whose images lie 10.7 Å apart. There, at one mean-value k-point, away from Γ, VASP relaxed nine defect structures with PBEsol, and then, with r²SCAN, the best at each charge that the defect held. A relaxation stops, often at its first step in the second functional, once it is predicted to gain under 4 meV more in the first or 8 meV in the second, and that gain is counted. One that runs out of steps may have up to 50 meV left. The size correction (after Kumagai and Oba) uses a static permittivity of 25 to 30 by axis. Of three sites it is on the one that is lowest at a charge of −1, by 0.00 and 0.07 eV in PBEsol. Its other charges were started only there, and on another site its levels may differ. Of the four sites that Te has, only three were calculated.", "VASP then ran DD-RSH-CAM on four of the defect's structures and on the perfect cell, with the atoms held. Those are the states that were stable in r²SCAN or might become so, and the hybrid hasn't tested any other charge. The valence-band top is the perfect cell's highest level, moved by r²SCAN's step from its k-point to the true top, and the gap of 4.8 eV is DD-RSH-CAM's by our DFT code. These values leave out spin–orbit coupling, which narrows the ground state's gap by 0.27 eV. DD-RSH-CAM's share of exact exchange falls from 100% at short range to 20% at long range, which is the inverse of the crystal's electronic permittivity, and is half way between at 0.4 Å. Our DFT code then ran each of VASP's DD-RSH-CAM supercells again, with its own PAW files, starting from VASP's spins, and sought no other spin. The hybrid's energies and forces, the potentials for its size corrections and the perfect cell's levels are all our DFT code's. VASP's runs give only the shapes and heights of the defect's orbitals, which decide whether a state counts, and the atoms' shares of the spin.", "As the Fermi level rises through the gap, the defect's charge goes from +1 to −1. (+1/−1) lies 2.30 eV above the valence-band top and 2.53 eV below the conduction-band bottom. It takes more than one electron at once (negative U), and there the charge 0 lies 0.69 eV higher.", "Counting from the valence-band top, the study from r²SCAN's energies, in HSE06's gap of 4.1 eV, has (+1/−1) at 1.72 eV. That puts (+1/−1) 2.34 eV below HSE06's conduction-band bottom.", "At a charge of −1, it has 3 O at 1.98 to 2.07 Å, where Te had 3 O at 1.87 to 1.97 Å. At a charge of +1, it has 6 O at 1.94 to 2.17 Å, where Te had 3 O at 1.87 to 1.97 Å, and lies 0.4 Å off the site, and 3 O atoms have moved 0.7 to 0.9 Å off their sites.", "At a charge of −1, DD-RSH-CAM leaves a force of 1.1 eV/Å, net of any in the perfect cell, on an atom, so that state might gain up to some tenths of an eV by relaxing.", "The remaining notes are on the crystal's structure and ground state.", "The ground state's band edges weren't searched for again with spin–orbit coupling, so its gap with that may be too wide."]}, "run_times": {"this_property": ["Our DFT code, r²SCAN DFPT permittivity and Born charges with their ground state (68 atoms, 12 k-points, further k-points of its own for the field's response): 1.8 min on 16 vCPUs (AMD EPYC).", "Our DFT code, RPA@r²SCAN dielectric matrix at one q-point with its ground state (68 atoms, 2 k-points, 4,436 empty bands, 100 eV screening cutoff): 16 min on 16 vCPUs (AMD EPYC).", "Our DFT code, DD-RSH-CAM single point (68 atoms, 4 k-points): 4.4 min on 32 vCPUs (AMD EPYC).", "Our DFT code, DD-RSH-CAM's screened stand-in single point with band energies (68 atoms, 4 k-points, bands at 3 k-points): 8.0 min on 32 vCPUs (AMD EPYC).", "Our DFT code, r²SCAN single point (68 atoms, 12 k-points): 15 s on 16 vCPUs (AMD EPYC).", "Our DFT code, HSE06 single point with band energies (68 atoms, 4 k-points, bands at 3 k-points): 6.6 min on 32 vCPUs (AMD EPYC).", "Our DFT code, r²SCAN single point with band energies (68 atoms, 24 k-points, bands at 4 k-points): 29 s on 16 vCPUs (AMD EPYC).", "Our DFT code, r²SCAN DFPT Γ-point phonons, permittivity and Born charges with their ground state (68 atoms, 12 k-points, further k-points of its own for the field's response): 11 min on 16 vCPUs (AMD EPYC).", "Our DFT code, r²SCAN DFPT Γ-point phonons with their ground state (68 atoms, 40 k-points): 42 min on 16 vCPUs (AMD EPYC).", "pydefect, finite-size charge corrections, 20 runs: 2 to 10 s each on 4 vCPUs, summing to 79 s.", "pydefect, finite-size charge corrections, 2 runs: 3 to 4 s each on 16 vCPUs.", "Our DFT code, DD-RSH-CAM single point of a supercell, 3 runs (136 atoms, 1 k-point): 42 to 66 min each on 4 vCPUs (Intel Xeon), summing to 2.6 h.", "Our DFT code, DD-RSH-CAM single point of a supercell, 2 runs (136 atoms, 1 k-point, spin-polarised): 7.4 to 9.0 min each on 16 vCPUs (Intel Xeon).", "Its runs, timed or not, include those on the perfect crystal, and the semilocal search for the defect's structures."]}}